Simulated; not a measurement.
{"formula": "ZrV2", "space_group": "Fd-3m", "property": "formation and cohesive energy", "units": {"formation energy": "eV per atom", "cohesive energy": "eV per atom"}, "notes": ["The measured volume is a single paper's, mostly at room temperature, and other papers' can differ from it by 1 or 2%.", "These energies are for 0 K, without zero-point motion, and without spin–orbit coupling unless their method names it.", "The starting structure is a measured one from the Crystallography Open Database, with 6 atoms in the primitive cell.", "Each ground state has the lowest of a few collinear magnetic orders, which needn't be the real crystal's.", "A method without structure_from relaxed the crystal itself. Its time sums all of its runs on this crystal, with any search of magnetic orders. A method with structure_from starts from that ground state, whose runs its time leaves out, and so does one with relaxed_again_from, which then relaxes the crystal by its own method. Runs on elements and free atoms, which many crystals share, are mostly left out too. Machines differ, so like runs' times can differ severalfold. K-points are counted before symmetry."], "calculated": {"the local density approximation": [{"method": "LDA", "program": "our DFT code", "notes": ["Its PAW files were made for PBE, and in tests two programs' LDA formation energies typically differed by 0.01 eV per atom, and by 0.02 in oxides."], "values": {"formation energy": 0.047}, "volume_above_measured_percent": -10.1, "magnetic_order": "none", "vCPU_hours": 0.19, "longest_run": "Our DFT code, LDA single point (12 atoms, 216 k-points, spin-polarised, light settings): 57 s on 4 vCPUs (Intel Xeon)"}], "GGAs": [{"method": "BLYP", "program": "our DFT code", "values": {"formation energy": 0.031}, "volume_above_measured_percent": -0.5, "magnetic_order": "none", "vCPU_hours": 0.25, "longest_run": "Our DFT code, BLYP single point (12 atoms, 216 k-points, spin-polarised, light settings): 43 s on 4 vCPUs (Intel Xeon)"}, {"method": "PBE", "program": "our DFT code", "values": {"formation energy": 0.045}, "volume_above_measured_percent": -3.5, "magnetic_order": "none", "vCPU_hours": 0.25, "longest_run": "Our DFT code, PBE single point (12 atoms, 216 k-points, spin-polarised, light settings): 75 s on 4 vCPUs (Intel Xeon)"}, {"method": "PBEsol", "program": "our DFT code", "values": {"formation energy": 0.045}, "volume_above_measured_percent": -7.2, "magnetic_order": "none", "vCPU_hours": 0.19, "longest_run": "Our DFT code, PBEsol single point (12 atoms, 216 k-points, spin-polarised, light settings): 35 s on 4 vCPUs (Intel Xeon)"}, {"method": "revPBE", "program": "our DFT code", "values": {"formation energy": 0.046}, "volume_above_measured_percent": -1.8, "magnetic_order": "none", "vCPU_hours": 0.26, "longest_run": "Our DFT code, revPBE single point (12 atoms, 216 k-points, spin-polarised, light settings): 75 s on 4 vCPUs (Intel Xeon)"}, {"method": "RPBE", "program": "our DFT code", "values": {"formation energy": 0.046}, "volume_above_measured_percent": -1.1, "magnetic_order": "none", "vCPU_hours": 0.34, "longest_run": "Our DFT code, RPBE single point (12 atoms, 256 k-points, spin-polarised, light settings): 95 s on 4 vCPUs (Intel Xeon)"}], "GGAs with dispersion forces": [{"method": "BEEF-vdW", "program": "VASP 6.6.1", "values": {"formation energy": 0.047}, "volume_above_measured_percent": -3.0, "magnetic_order": "none"}, {"method": "optB86b-vdW", "program": "VASP 6.6.1", "values": {"formation energy": 0.044}, "volume_above_measured_percent": -5.7, "magnetic_order": "none"}, {"method": "optB88-vdW", "program": "VASP 6.6.1", "values": {"formation energy": 0.038}, "volume_above_measured_percent": -4.6, "magnetic_order": "none"}, {"method": "PBE+D3", "program": "our DFT code", "values": {"formation energy": 0.06}, "volume_above_measured_percent": -7.7, "magnetic_order": "none", "vCPU_hours": 0.16, "longest_run": "Our DFT code, PBE+D3 single point (12 atoms, 216 k-points, spin-polarised, light settings): 22 s on 4 vCPUs (AMD EPYC)"}, {"method": "rev-vdW-DF2", "program": "VASP 6.6.1", "values": {"formation energy": 0.042}, "volume_above_measured_percent": -5.5, "magnetic_order": "none"}, {"method": "revPBE+D3", "program": "our DFT code", "values": {"formation energy": 0.081}, "volume_above_measured_percent": -9.7, "magnetic_order": "none", "vCPU_hours": 0.31, "longest_run": "Our DFT code, revPBE+D3 single point (12 atoms, 256 k-points, spin-polarised, light settings): 78 s on 4 vCPUs (Intel Xeon)"}, {"method": "rVV10", "program": "VASP 6.6.1", "values": {"formation energy": 0.054}, "volume_above_measured_percent": -2.1, "magnetic_order": "none"}, {"method": "vdW-DF-cx", "program": "VASP 6.6.1", "values": {"formation energy": 0.045}, "volume_above_measured_percent": -6.8, "magnetic_order": "none"}, {"method": "vdW-DF2", "program": "VASP 6.6.1", "values": {"formation energy": 0.039}, "volume_above_measured_percent": 1.4, "magnetic_order": "none"}, {"method": "vdW-DF3-opt2", "program": "VASP 6.6.1", "values": {"formation energy": 0.042}, "volume_above_measured_percent": -5.9, "magnetic_order": "none"}], "meta-GGAs": [{"method": "LAK", "program": "VASP 6.6.1", "values": {"formation energy": 0.024}, "volume_above_measured_percent": 7.2, "magnetic_order": "antiferromagnetic, undecided", "notes_on_the_results": {"notes": ["Its relaxed structure has space group I4_1/amd, to within 0.1 Å.", "Its formation energy is from hcp Zr (space group P6_3/mmc) and bcc V (space group Im-3m, antiferromagnetic in LAK, unlike the real metal)."]}}, {"method": "MS2", "program": "VASP 6.6.1", "notes": ["In our tests on magnetic metals, MS2's runs in VASP on one structure settled in states up to 0.17 eV per atom apart."], "values": {"formation energy": 0.068}, "volume_above_measured_percent": -4.1, "magnetic_order": "antiferromagnetic, undecided"}, {"method": "revTPSS", "program": "VASP 6.6.1", "notes": ["In our tests this functional took one or more elements, which it isn't run on, to energies that seem too low by over 0.1 eV per atom. A compound could do the same."], "values": {"formation energy": 0.057}, "volume_above_measured_percent": -5.9, "magnetic_order": "none"}, {"method": "r²SCAN", "program": "our DFT code", "values": {"formation energy": 0.063, "cohesive energy": 4.95}, "volume_above_measured_percent": -0.8, "magnetic_order": "antiferromagnetic, undecided", "vCPU_hours": 0.86, "longest_run": "Our DFT code, r²SCAN single point (12 atoms, 216 k-points, spin-polarised, light settings): 2.7 min on 4 vCPUs (Intel Xeon)", "notes_on_the_results": {"notes": ["Its formation energy is from ω-Zr (space group P6/mmm, lower in r²SCAN than its usual form) and bcc V (space group Im-3m)."]}}, {"method": "r²SCAN", "program": "VASP 6.6.1", "values": {"formation energy": 0.049, "cohesive energy": 4.94}, "volume_above_measured_percent": 0.9, "magnetic_order": "antiferromagnetic, undecided", "notes_on_the_results": {"notes": ["Its relaxed structure has space group I4_1/amd, to within 0.1 Å.", "Its formation energy is from ω-Zr (space group P6/mmm, lower in r²SCAN than its usual form) and bcc V (space group Im-3m)."]}}, {"method": "r²SCAN+D3", "program": "our DFT code", "values": {"formation energy": 0.082}, "volume_above_measured_percent": -3.3, "magnetic_order": "antiferromagnetic, undecided", "vCPU_hours": 0.86, "longest_run": "Our DFT code, r²SCAN+D3 single point (12 atoms, 256 k-points, spin-polarised, light settings): 3.7 min on 4 vCPUs (AMD EPYC)"}, {"method": "r²SCAN+D4", "program": "our DFT code", "values": {"formation energy": 0.071}, "volume_above_measured_percent": -1.5, "magnetic_order": "antiferromagnetic, undecided", "vCPU_hours": 0.65, "longest_run": "Our DFT code, r²SCAN+D4 single point (12 atoms, 256 k-points, spin-polarised, light settings): 1.9 min on 4 vCPUs (AMD EPYC)"}, {"method": "r²SCAN+rVV10", "program": "our DFT code", "values": {"formation energy": 0.07, "cohesive energy": 5.21}, "volume_above_measured_percent": -1.9, "magnetic_order": "antiferromagnetic, undecided", "vCPU_hours": 1.2, "longest_run": "Our DFT code, r²SCAN+rVV10 single point (12 atoms, 256 k-points, spin-polarised, light settings): 2.1 min on 16 vCPUs (AMD EPYC)", "notes_on_the_results": {"notes": ["Its formation energy is from ω-Zr (space group P6/mmm, lower in r²SCAN+rVV10 than its usual form) and bcc V (space group Im-3m)."]}}, {"method": "SCAN", "program": "VASP 6.6.1", "values": {"formation energy": 0.053}, "volume_above_measured_percent": -1.8, "magnetic_order": "ferrimagnetic, undecided", "notes_on_the_results": {"notes": ["Its formation energy is from ω-Zr (space group P6/mmm; SCAN puts this form 15 meV per atom lower than hcp Zr) and bcc V (space group Im-3m, ferromagnetic in SCAN, unlike the real metal)."]}}], "hybrid functionals": [{"method": "B3LYP", "program": "our DFT code", "values": {"formation energy": -0.113}, "volume_above_measured_percent": 4.9, "magnetic_order": "antiferromagnetic, undecided", "vCPU_hours": 8.7, "longest_run": "Our DFT code, B3LYP relaxation (6 atoms, 5×5×5 k-mesh, spin-polarised, 12 steps): 12 min on 16 vCPUs (AMD EPYC)", "notes_on_the_results": {"notes": ["Its relaxed structure has space group I4_1/amd.", "Its formation energy is from hcp Zr (space group P6_3/mmc) and bcc V (space group Im-3m, ferromagnetic in the lowest state that our search found in B3LYP, unlike the real metal)."]}}, {"method": "HSE06", "program": "our DFT code", "values": {"formation energy": -0.069}, "volume_above_measured_percent": 3.0, "magnetic_order": "ferrimagnetic, undecided", "vCPU_hours": 7.8, "longest_run": "Our DFT code, HSE06 relaxation (6 atoms, 5×5×5 k-mesh, spin-polarised, 10 steps): 12 min on 16 vCPUs (AMD EPYC)", "notes_on_the_results": {"notes": ["Its formation energy is from hcp Zr (space group P6_3/mmc) and bcc V (space group Im-3m, ferromagnetic in the lowest state that our search found in HSE06, unlike the real metal; the moments lower it by about 35 meV per atom)."]}}, {"method": "HSE06+D3", "program": "our DFT code", "values": {"formation energy": 0.008}, "volume_above_measured_percent": -4.1, "magnetic_order": "ferrimagnetic, undecided", "vCPU_hours": 6.0, "longest_run": "Our DFT code, HSE06+D3 relaxation (6 atoms, 5×5×5 k-mesh, spin-polarised, 11 steps): 11 min on 16 vCPUs (AMD EPYC)", "notes_on_the_results": {"notes": ["Its formation energy is from ω-Zr (space group P6/mmm; HSE06+D3 puts this form 19 meV per atom lower than hcp Zr) and bcc V (space group Im-3m, ferromagnetic in the lowest state that our search found in HSE06+D3, unlike the real metal; the moments lower it by about 35 meV per atom)."]}}, {"method": "HSEsol", "program": "our DFT code", "values": {"formation energy": -0.012}, "volume_above_measured_percent": -1.0, "magnetic_order": "ferrimagnetic, undecided", "vCPU_hours": 11, "longest_run": "Our DFT code, HSEsol relaxation (6 atoms, 5×5×5 k-mesh, spin-polarised, 11 steps): 22 min on 16 vCPUs (AMD EPYC)", "notes_on_the_results": {"notes": ["Its formation energy is from ω-Zr (space group P6/mmm; HSEsol puts this form 12 meV per atom lower than hcp Zr) and bcc V (space group Im-3m, ferromagnetic in the lowest state that our search found in HSEsol, unlike the real metal)."]}}, {"method": "PBE0", "program": "our DFT code", "values": {"formation energy": -0.057}, "volume_above_measured_percent": 3.9, "magnetic_order": "antiferromagnetic, undecided", "vCPU_hours": 5.0, "longest_run": "Our DFT code, PBE0 relaxation (6 atoms, 5×5×5 k-mesh, spin-polarised, 7 steps): 6.2 min on 16 vCPUs (AMD EPYC)", "notes_on_the_results": {"notes": ["Its formation energy is from hcp Zr (space group P6_3/mmc) and bcc V (space group Im-3m, ferromagnetic in the lowest state that our search found in PBE0, unlike the real metal)."]}}, {"method": "r²SCANh", "program": "our DFT code", "values": {"formation energy": -0.018}, "volume_above_measured_percent": 2.6, "magnetic_order": "ferrimagnetic, undecided", "vCPU_hours": 7.7, "longest_run": "Our DFT code, r²SCANh relaxation (6 atoms, 5×5×5 k-mesh, spin-polarised, 13 steps): 17 min on 16 vCPUs (AMD EPYC)", "notes_on_the_results": {"notes": ["Its formation energy is from ω-Zr (space group P6/mmm; r²SCANh puts this form 13 meV per atom lower than hcp Zr) and bcc V (space group Im-3m, ferromagnetic in the lowest state that our search found in r²SCANh, unlike the real metal)."]}}]}, "without_a_value": [{"methods": ["r²SCAN0 in our DFT code", "AM05 in VASP"], "why": "It gave no result. The electrons did not reach self-consistency."}, {"methods": ["PBE+U in our DFT code"], "why": "Our set-up doesn't run it: PBE+U's Hubbard U and elements' energies were fitted to oxides, and don't hold in an alloy."}], "notes_on_the_results": {"notes_on_several_methods": [{"methods": ["SCAN", "HSE06", "HSE06+D3", "HSEsol", "r²SCANh"], "note": "Its ground state is ferrimagnetic by opposed spins, unequal in size or number, on sites that are all alike in the starting structure."}, {"methods": ["HSE06", "HSE06+D3", "HSEsol", "r²SCANh"], "note": "Its relaxed structure has space group Imma."}]}}